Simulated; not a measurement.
{"formula": "Ca3YS4", "space_group": "Pmmm", "property": "electric field gradients and quadrupole couplings", "method": {"name": "r²SCAN", "program": "dft", "known_error": "In our tests on 74 crystals, 83 quadrupole couplings of various elements lay typically 10% from the measured ones, and within 25% four times in five, though small ones can be far off."}, "notes": ["The gradients are for atoms at rest. Vzz is the tensor's principal value of largest size. A coupling is the size of eQVzz/h, for the isotope's tabulated quadrupole moment Q (Stone, IAEA, INDC(NDS)-0833, 2021). A site's number counts its element's sites in the structure's order."], "caution": "Some of these results are doubtful; see the notes after them.", "structure": {"cell": {"a": 3.971, "b": 5.628, "c": 8.003}, "sites": [["Ca", "1a", 0, 0, 0], ["Ca", "2t", 0.5, 0.5, 0.2487], ["Y", "1c", 0, 0, 0.5], ["S", "1e", 0, 0.5, 0], ["S", "1g", 0, 0.5, 0.5], ["S", "2s", 0.5, 0, 0.2559]], "relaxed_in": "r²SCAN", "starting_structure": "a calculated one, made by putting other elements into a structure from the Materials Project or the Crystallography Open Database and relaxing it with the learned potential PET-OMat"}, "values": {"sites": {"Ca1": {"Vzz_1e21_V_per_m2": -1.09, "asymmetry": 0.22, "isotope": "43Ca", "quadrupole_coupling_size_MHz": 1.08, "highest_NQR_line_MHz": 0.23}, "Ca2": {"Vzz_1e21_V_per_m2": 0.14, "asymmetry": 0.59, "isotope": "43Ca", "quadrupole_coupling_size_MHz": 0.134, "highest_NQR_line_MHz": 0.028}, "Y": {"Vzz_1e21_V_per_m2": 1.99, "asymmetry": 0.05}, "S1": {"Vzz_1e21_V_per_m2": -0.21, "asymmetry": 0.24, "Vzz_axis": "along a", "isotope": "33S", "quadrupole_coupling_size_MHz": 0.356, "highest_NQR_line_MHz": 0.18}, "S2": {"Vzz_1e21_V_per_m2": 1.65, "asymmetry": 0.03, "Vzz_axis": "along b (towards a neighbouring Y)", "isotope": "33S", "quadrupole_coupling_size_MHz": 2.77, "highest_NQR_line_MHz": 1.38}, "S3": {"Vzz_1e21_V_per_m2": -1.01, "asymmetry": 0.03, "Vzz_axis": "along b (towards a neighbouring Ca)", "isotope": "33S", "quadrupole_coupling_size_MHz": 1.69, "highest_NQR_line_MHz": 0.847}}}, "ground_state": {"method": "r²SCAN", "program": "dft", "energy_above_hull_meV_per_atom": 17, "magnetic_order": "none"}, "notes_on_the_results": {"notes": ["At S1, a coarser mesh of k-points changes the gradient by 8%.", "By Löwdin's projections, S1's p orbital along the axis of Vzz holds 1.65 electrons, and the two across it 1.65 each on average; S2's p orbital along the axis of Vzz holds 1.60 electrons, and the two across it 1.65 each on average; S3's p orbital along the axis of Vzz holds 1.64 electrons, and the two across it 1.62 each on average. These counts move charge from anions to cations, so they compare only between sites with like neighbours, and to about 0.03 electron. In our tests an imbalance of under 0.2 electron followed the gradient poorly.", "At Ca1, Ca2 and Y, a coarser mesh of k-points may change the gradient by up to a quarter, or by 0.04 × 10²¹ V/m² where it is small."]}, "run_times": {"this_property": ["r²SCAN single point with electric field gradients, 2 runs (8 atoms): 8 s (1,056 k-points) and 15 s (2,288 k-points) on 16 vCPUs.", "r²SCAN single point (8 atoms, 490 k-points): 22 s on 4 vCPUs (AMD EPYC).", "Together these used 7.6 vCPU-minutes."]}}